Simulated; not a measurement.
{"formula": "W2MoTe2Se2S2", "space_group": "P3m1", "property": "spin–orbit splittings at the band edges", "method": {"name": "r²SCAN with spin–orbit coupling", "program": "dft", "known_error": "In our tests on 11 semiconductors with no atom heavier than tellurium, r²SCAN's split-off energies were typically 5% under the measured ones (in Carrier and Wei, arXiv:cond-mat/0403409), while its gaps are usually too narrow, and its spin splittings have had only one test against measurement (Sakano et al., arXiv:1205.3005)."}, "notes": ["The bands, and so the gap, were made self-consistent with spin–orbit coupling, with no atom moved."], "caution": "The crystal's structure or ground state is in some doubt; see the notes after the results.", "structure": {"cell": {"a": 3.325, "c": 20.579}, "sites": [["W", "1a", 0, 0, 0], ["W", "1a", 0, 0, 0.3564], ["Mo", "1b", "1/3", "2/3", 0.664], ["Te", "1b", "1/3", "2/3", 0.0917], ["Te", "1b", "1/3", "2/3", 0.9082], ["Se", "1a", 0, 0, 0.5838], ["Se", "1a", 0, 0, 0.7443], ["S", "1b", "1/3", "2/3", 0.2829], ["S", "1b", "1/3", "2/3", 0.43]], "relaxed_in": "r²SCAN+rVV10", "starting_structure": "a calculated one from the Alexandria database"}, "values": {"r²SCAN_gap_without_the_coupling_eV": 0.06, "r²SCAN_gap_with_the_coupling_eV": 0.0}, "ground_state": {"method": "r²SCAN+rVV10", "program": "dft", "energy_above_hull_meV_per_atom": 97, "magnetic_order": "none"}, "notes_on_the_results": {"notes": ["With the coupling any gap is under 0.05 eV in this functional, so there are no band edges to tell of.", "The remaining notes are on the crystal's structure and ground state.", "Another structure of this formula, one from the Materials Project in space group P3m1 too but with its atoms arranged differently, lies 10 meV per atom below the crystal.", "In r²SCAN+rVV10, a gap as narrow as this crystal's is often half the real one, or less.", "Spin–orbit coupling takes the ground state's density of states at the Fermi level from 0.00 to 0.04 per eV per atom."]}, "run_times": {"this_property": ["r²SCAN single point, 2 runs (9 atoms): 13 s (98 k-points) and 20 s (242 k-points) on 4 vCPUs (AMD EPYC).", "r²SCAN single point with band energies, 2 runs (9 atoms, 144 k-points): 25 s (bands at 51 k-points) and 35 s (bands at 106 k-points) on 4 vCPUs (AMD EPYC).", "r²SCAN+SOC single point with band energies (9 atoms, 144 k-points, with a search for the band edges over many further k-points): 75 s on 16 vCPUs (AMD EPYC).", "Together these used 26 vCPU-minutes."]}}